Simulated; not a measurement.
{"fragment": "SiH3Cl", "formula": "SiH3Cl", "covered_by": "C6H6*, 3 in the cell, or 1.8 a nm²", "abbreviations": {"C6H6": "benzene, C6H6"}, "face": "tetragonal MoSi₂(112)", "about": "Part of a network of reactions for the thermal atomic layer deposition of MoSi2 on itself. The slab was cut from the crystal at rev-vdW-DF2's lattice (a = 3.215, c = 7.867 Å), and is 8.3 Å thick, with its lowest 57% of atoms held and Si outermost. In rev-vdW-DF2 it had the lowest surface energy of 19 endings of 9 low-index faces that aren't polar, each in its smallest cell, at chemical potentials midway between those of the film's equilibria with its two neighbouring solids. In rev-vdW-DF2's tests of this slab with Cl, CO and an adatom, a finer k-mesh than the energies' moved an energy of adsorption by up to 0.02 eV (1.8%), a wider cell (where the site was the same) by 0.03 eV (2.3%), and more held layers by 0.09 eV (7.4%), where the percentages are of those energies' mean size. Its outer atoms shift off their symmetric places, in patterns that lie within 0.02 eV a cell of one another. The film is taken to be this form of the crystal, though it may grow in another, or be amorphous.", "method": "Plane-wave PAW DFT in our DFT code. rev-vdW-DF2 made the structures and vibrations, from starts that learned potentials proposed, and r²SCAN+rVV10, optB88-vdW and RPBE are single points on those structures. optB88-vdW is close kin to rev-vdW-DF2, so their agreement shows little. RPBE has no dispersion, so it binds large fragments too weakly, to the slab and to each other. A star marks what is adsorbed. Energies are electronic, with no zero-point energy unless they say so. PET-MAD ran with D3 dispersion. The slab is Mo32Si80, with its lowest 64 atoms held, in a cell of 1.65 nm² by 27.5 Å, with a dipole correction. Its k-mesh is 2×2 shifted for structures and 2×2 shifted for energies, which are extrapolated from a Gaussian smearing of 0.2 eV. Each energy had a search for lower electronic states. rev-vdW-DF2's also tested for a magnet, and the other methods have spin only where it found one. In a bond or a structure the slab's atoms are marked (s) and the layer's (l), and z is from the slab's highest atom under the layer alone. Atoms count as bonded within 1.22 times the sum of their covalent radii plus 0.1 Å, and hollows of different stacking aren't told apart. Wavenumbers are with the slab held still, so by the reduced mass the stretch of a bond to one of its atoms is too low, by up to about half where that atom is much the lighter. The layer is held still too, so the stretch of a heavy atom's bond to one of its light atoms can be several times too low. The layer's copies are spectators, and whatever the equation names is added to them. Every structure has that same count, which stay whole on the slab but are arranged anew, and its energy is taken against the layer alone, as its own search arranged it, which needn't be the lowest way. What is added can squeeze the spectators into the rest of a small cell, which can cost more than on a wide face at this coverage. Only a metal atom that is added, bare or in a complex, may bond to spectators, and not if one of its ligands is their like. Any other bond to one counts as another species, and so as another step. Whether such a layer would form, or last at a process's temperature, isn't tested here.", "the_layer_alone_in_rev-vdW-DF2": {"copies_by_their_bonds": {"C to 1 Si (×2)": 3}}, "known_errors": ["Against 9 binding energies of H, O and small molecules on Ru, Rh and Ir, derived from measurements, the mean absolute error was 0.33 eV (29% of the mean size) in rev-vdW-DF2, 0.49 (43%) in r²SCAN+rVV10, 0.33 (29%) in optB88-vdW and 0.29 (25%) in RPBE. In rev-vdW-DF2, all of them were too strong. RPBE's error is mostly that of NH₃ and two alkanes, which it binds too weakly or not at all. In rev-vdW-DF2, 7 differences between them of over 0.2 eV (0.61 on average) were 25% off, and 100% had the right sign. So rev-vdW-DF2 missed our pass mark (0.2 eV and 25%, with differences under 50% off and 85% right in sign). Trends between faces are barely tested. No measured case had a halogen, a precursor or a large ligand, or was on Mo or a compound.", "That check is of clean faces. Among spectators only two values were checked, water's binding among O on Ru and CO's barrier to burning among O on Rh (with 0.44 of a layer, against the measured 0.5), and the mean absolute error was 0.18 eV (20% of the mean size) in rev-vdW-DF2, 0.33 (37%) in r²SCAN+rVV10, 0.18 (21%) in optB88-vdW and 0.27 (30%) in RPBE. These are too few for a pass.", "A lower arrangement may exist. A fragment that is no step's reactant has seldom had such a start.", "Of 161 random states and tops on covered faces, a search twice as long from another seed found one lower by over 0.1 eV for 29 (18%), by 1.12 eV at most, and only a higher one for 25. It found one for 1 of the 2 that had none.", "In 14 random cases with no spin in the narrower cells, VASP's r²SCAN+rVV10 gave the saddles' heights over their two ends within 0.008 eV of this program's on average (1.0% of their mean size), and 0.04 eV at worst."], "search": "The learned potential PET-MAD relaxed 112 starts, and then 64 changes to the lowest. The starts brought the free molecule down onto the layer or into a hole in it, or took its poses from the clean face, so a lower form may lie behind a barrier. Some were set aside, as a spectator rose out of contact with the slab (26 starts). Another learned potential relaxed the lowest again. DFT relaxed 4 of the proposed structures.", "reaction": "SiH3Cl(g) → SiH3Cl*", "its_energy_eV": {"covered": {"rev-vdW-DF2": -0.43, "r²SCAN+rVV10": -0.42, "optB88-vdW": -0.53, "RPBE": 0.2, "range": "0.73 eV, 185% of their mean size (0.11 eV without RPBE)", "signs": "differ, but only by RPBE's"}, "clean": {"rev-vdW-DF2": -0.34, "r²SCAN+rVV10": -0.35, "optB88-vdW": -0.4, "RPBE": 0.14}}, "rise_from_the_clean_face_eV": {"rev-vdW-DF2": -0.09, "r²SCAN+rVV10": -0.07, "optB88-vdW": -0.14, "RPBE": 0.06, "range": "0.20 eV, of values near zero (0.07 eV without RPBE)", "signs": "differ, but only by RPBE's"}, "in_rev-vdW-DF2": {"bonded": "it lies clear of the slab", "bonded_on_the_clean_face": "no bond to the slab", "bonds_to_the_slab_Å": "none, and the nearest contact is 3.02 Å", "own_bonds_Å": {"Si1–H2": 1.49, "Si1–H3": 1.49, "Si1–H4": 1.49, "Si1–Cl5": 2.08}, "bader_charge_e": -0.03, "bader_charges_e": {"Si1": 2.67, "H2": -0.64, "H3": -0.65, "H4": -0.65, "Cl5": -0.76}, "work_function_eV": {"the_layer_alone": 4.27, "with_it": 4.23}, "wavenumbers_cm-1": "31 40 45 53 72 113 508 625 632 897 901 911 2147 2164 2186", "to_the_nearest_spectators_Å": ["Cl5–H(l) 2.98", "Cl5–H(l) 3.02", "Cl5–H(l) 4.63"], "structure_Å": "Si1 0.00 0.00 3.12; H2 -0.06 -0.33 4.57; H3 0.10 -1.23 2.29; H4 -1.18 0.82 2.72; Cl5 1.71 1.14 2.82; H(l) 4.67 1.19 2.50; H(l) 1.70 4.15 2.50; H(l) 5.69 3.47 2.37"}, "notes": ["Some of the clean face's values are from a cell of another width."], "run_times": ["a search for a fragment's layers with the learned potential PET-MAD (172 atoms): 1,796 s on 16 vCPUs (AMD EPYC).", "anneals by molecular dynamics, and relaxations with a learned potential, and not DFT (148 atoms): 67 s on one shared H100.", "relaxations with a learned potential, and not DFT, 2 runs (148 to 153 atoms): 2 to 3 s each on one shared H100.", "rev-vdW-DF2 relaxation of a slab in our DFT code, 8 runs (148 to 153 atoms): 180 to 877 s each on 16 vCPUs (AMD EPYC, Intel Xeon).", "rev-vdW-DF2 single point on a slab in our DFT code, with a search for lower electronic states, 4 runs (148 to 153 atoms): 74 to 686 s each on 16 vCPUs (AMD EPYC, Intel Xeon).", "a search for a fragment's poses with the learned potential PET-MAD (117 atoms): 269 s on 16 vCPUs (Intel Xeon).", "a search for a fragment's poses among spectators with the learned potential PET-MAD (153 atoms): 857 s on 16 vCPUs (AMD EPYC).", "r²SCAN+rVV10 single point on a slab in our DFT code, with a search for lower electronic states, 2 runs (148 to 153 atoms): 122 to 148 s each on 16 vCPUs (AMD EPYC).", "optB88-vdW single point on a slab in our DFT code, with a search for lower electronic states, 2 runs (148 to 153 atoms): 43 to 45 s each on 16 vCPUs (AMD EPYC).", "RPBE single point on a slab in our DFT code, with a search for lower electronic states, 2 runs (148 to 153 atoms): 31 to 35 s each on 16 vCPUs (AMD EPYC).", "rev-vdW-DF2 force constants of an adsorbate by finite differences in our DFT code (153 atoms): 1,072 s on 16 vCPUs (Intel Xeon)."]}